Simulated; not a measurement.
{"formula": "Ti3GeC2", "space_group": "P6_3/mmc", "property": "the optical frequencies, with the atoms that move in each", "method": {"name": "lattice dynamics at Γ, starting from the crystal as relaxed in HSE06", "program": "our DFT code", "run_in": "HSE06", "as_run": ["Our DFT code calculated the vibrations at Γ from displacements in HSE06, for the relaxed crystal. No second code here has checked a metal's vibrations in a hybrid."], "in_general": "The harmonic frequencies at the zone centre of the primitive cell are calculated in the ground state's own method and magnetic order, for a metal or an insulator. They leave out the longitudinal shift, anharmonicity and the rest of the zone, so they can't show that a crystal is stable. Against 15 or more crystals' measurements, r²SCAN's and HSE06's highest frequency was typically 2 or 3% off, more if soft. Our DFT code gives the force constants, or VASP the forces on displaced atoms, from which our own scripts take them. The scripts impose the crystal's symmetry and the acoustic sum rule, and find the modes."}, "notes": ["Our DFT code calculated the vibrations at Γ from displacements in HSE06, for the relaxed crystal. No second code here has checked a metal's vibrations in a hybrid."], "structure": {"cell": {"a": 3.071, "c": 17.779}, "sites": [["Ti", "2a", 0, 0, 0], ["Ti", "4f", "1/3", "2/3", 0.1321], ["Ge", "2b", 0, 0, 0.25], ["C", "4f", "1/3", "2/3", 0.5716]], "relaxed_in": "HSE06", "starting_structure": "a calculated one from the Materials Project"}, "values": {"lowest_optical_vibration_at_Γ_in_cm⁻¹": 86, "highest_vibration_at_Γ_without_the_longitudinal_shift_in_cm⁻¹": 700}, "notes_on_the_results": {"notes": ["Optical vibrations at Γ in cm⁻¹, each with the element that has the largest share of its kinetic energy: 86 (×2, 86% Ti), 91 (×2, 89% Ge), 125 (×2, 69% Ge), 134 (86% Ti), 160 (77% Ge), 186 (×2, 93% Ti), 189 (×2, 83% Ti), 244 (66% Ge), 282 (×2, 99% Ti), 283 (94% Ti), 284 (×2, 100% Ti), 300 (74% Ti), 410 (96% Ti), 419 (92% Ti), 577 (83% C), 591 (83% C), 634 (×2, 93% C), 639 (×2, 93% C), 640 (×2, 86% C), 640 (×2, 86% C), 689 (95% C), 700 (94% C).", "Each element's frequency in cm⁻¹, if one of its atoms moved in every primitive cell, all in step, with the other atoms held, as a root mean square over sites and directions: Ti 288, Ge 148 and C 607. That leaves out the forces between an atom and its own copies, the nearest 3.1 Å away, so an atom that moved alone could be far faster. The root mean square of all the frequencies at Γ, with the three acoustic ones as zero, is 410 cm⁻¹."]}, "run_times": {"this_calculation": ["Our DFT code, HSE06 finite-difference Γ-point phonons with their ground state (12 atoms, 768 k-points): 28 min on 32 vCPUs (AMD EPYC).", "Our DFT code, r²SCAN single point with band energies (12 atoms, 507 k-points, bands at 153 k-points): 7 s on 16 vCPUs (AMD EPYC).", "Together these used 15 vCPU-hours."]}}